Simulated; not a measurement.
{"formula": "PuTiBr6", "space_group": "C2/m", "property": "refractive index and optical absorption", "method": {"name": "r²SCAN+U+rVV10 by independent particles, moved to HSE06's gap, without excitons, local fields, phonons or spin–orbit coupling", "program": "dft", "known_error": "We have no test on magnets, and in our tests on 54 other crystals with direct gaps over 1.2 eV, it missed the refractive index measured below the gap by 3% on average."}, "notes": ["Spin–orbit coupling, which is left out, splits a partly filled f shell, and may change the gap and this spectrum markedly.", "HSE06 can hold up moments and open a false gap in a compound that is really a metal, as many with one d electron or a mixed valence are.", "The onsets share the error of HSE06's gap. We have no test on such magnets, and in our tests on four magnetic dioxides of actinides HSE06 missed the measured gap by 0.3 eV on average.", "Coordinates of k are in the reciprocal axes of the conventional cell.", "The remaining notes are on the crystal's structure and ground state.", "A partly filled 5f shell has several states in r²SCAN, and a calculation can end in one that is up to 0.1 eV per atom above the lowest, with another gap and another ranking of the magnetic orders.", "r²SCAN puts the filled 5f levels of plutonium too high and the empty ones too low, so the real gap may be much wider than r²SCAN's, as it was by 1.5 to 2 eV in our tests of three dioxides.", "With spin–orbit coupling a gap in r²SCAN+U+rVV10 is usually too narrow, so it needn't be nearer the real one than the gap without.", "r²SCAN+U+rVV10 can choose the wrong magnetic order, or give one to a crystal that really has none."], "caution": "The crystal's structure or ground state is in some doubt; see the notes after the results.", "structure": {"cell": {"a": 6.776, "b": 11.543, "c": 6.713, "beta": 107.46}, "sites": [["Pu", "2a", 0, 0, 0], ["Ti", "2d", 0, 0.5, 0.5], ["Br", "4i", 0.255, 0, 0.7269], ["Br", "8j", 0.2207, 0.3383, 0.7366]], "relaxed_in": "r²SCAN+U+rVV10 (U = 1.4 eV on Ti)", "starting_structure": "a calculated one from the Alexandria database"}, "values": {"refractive_index_at_long_wavelengths": 1.99, "electronic_permittivity": 3.98, "refractive_index_at_589_nm": 2.08, "refractive_index_at_589_nm_by_polarisation": {"along b": 1.96, "at 44° from c": 2.09, "at 27° from a": 2.17}, "birefringence_at_long_wavelengths": 0.153, "birefringence_at_589_nm": 0.21, "abbe_number": null, "onset_of_direct_absorption_at_1_per_μm_eV": 2.81, "onset_above_band_gap_eV": 0.43, "onset_of_direct_absorption_at_10_per_μm_eV": 3.46, "direct_absorption_at_589_nm_per_μm": 0, "efficiency_of_an_ideal_solar_cell_0.5_μm_thick_by_direct_absorption_percent": 7.3}, "ground_state": {"method": "r²SCAN+U+rVV10", "program": "dft", "energy_above_hull_meV_per_atom": 65, "magnetic_order": "ferromagnetic", "kind_of_order_is_decided_in_this_method": false}, "notes_on_the_results": {"notes": ["Every transition is moved up by 1.69 eV, which makes the least direct gap 2.56 eV, as in HSE06. The band gap in HSE06 is 2.39 eV, and without phonons nothing is absorbed between the two.", "The transition across r²SCAN+U+rVV10's least direct gap, at the zone-boundary point k = (0, 1, 0.5), is forbidden or nearly so: its Kane energy 2|p|²/m is under 0.01 eV. The first transition at that point whose mean Kane energy is 1 eV or more lies 2.84 eV higher.", "Some polarisation reaches 1 per μm at 2.61 eV, and at 2.95 eV all of them do, a spread of 0.35 eV. The first polarisation lies at 52° from a and the last along b, 90° apart. In between, the strongest absorption falls back to 0.73 per μm, at 2.78 eV.", "Up to 10 eV, the mean ε₂, smoothed by 0.1 eV, has 5 peaks, of which the lowest in energy and the most prominent are 1.2 at 3.5 eV, 3.5 at 5.5 eV, 3.8 at 7.3 eV and 3.5 at 8.0 eV.", "The mean index rises by 0.0942 from 656 to 486 nm, for an Abbe number of 11.5, which doesn't count, since the crystal absorbs at or near those wavelengths.", "Sunlight (AM1.5G) offers 7.7 mA/cm² above the band gap of 2.39 eV, of which a film 500 nm thick on a mirror, with no reflection at its front, absorbs 3.8 by direct transitions. With only the radiative loss of a perfect absorber with that gap, a film's efficiency would be 7.3%. That is as uncertain as the absorption near the edge.", "The shift exceeds the gap that it corrects, so the strength of the absorption near the edge is uncertain. Where that absorption is strong, the index is uncertain too, even at long wavelengths. In a magnet one shift for all transitions is crude, and those within an ion's own shell, which colour many such crystals, are missing. Local fields would lower the index and the absorption most for light polarised perpendicular to its layers. In our tests on four layered semiconductors, that index less the one within the layers was 0.2 to 0.6 too high, so a large birefringence may be half the real one, and a small one many times too small or of the wrong sign. With Pu, spin–orbit coupling could lower the edge by anything from almost nothing to about 1.2 eV, and no value from this spectrum is corrected for that. If p, d or f levels of Pu form a band edge, spin–orbit coupling mixes them, which can brighten a weak or forbidden transition, though not one that parity forbids, and can shrink the spread between polarisations. r²SCAN+U+rVV10 misplaces the f levels of Pu, so the transitions from or to them are unreliable.", "The remaining notes are on the crystal's structure and ground state.", "The ground state's moments on plutonium are the spins alone, without the orbital moments that spin–orbit coupling brings. The real moments on plutonium, and their order, may be quite different, or they may vanish.", "The magnetic order is undecided, since the lowest states are too close to rank with confidence."]}, "run_times": {"this_property": ["HSE06 single point with band energies, 2 runs (8 atoms, 3×3×3 k-mesh, bands at 6 k-points, spin-polarised): 2.7 to 5.1 min each on 16 vCPUs (Intel Xeon).", "PBEsol+U single point, 2 runs (8 atoms, 12 k-points, spin-polarised): 18 to 29 s each on 4 vCPUs (Intel Xeon).", "PBEsol+U search for the lowest filling of the orbitals (8 atoms, 12 k-points, spin-polarised, light settings): 40 s on 4 vCPUs (Intel Xeon).", "r²SCAN+U+rVV10 single point with independent-particle optics, 2 runs (8 atoms, 180 k-points, spin-polarised): 85 s (1 k-point for the optics, 31 empty bands) and 2.2 min (61 empty bands, k·p interpolation between the k-points) on 16 vCPUs.", "Together these used 3.1 vCPU-hours."]}}